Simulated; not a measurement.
{"formula": "Zr2V3Ge4", "space_group": "P2_1/c", "property": "relaxed structure and formation energy", "method": {"name": "r²SCAN", "program": "dft", "known_error": "On magnetic metals in our tests, it missed measured formation enthalpies by 0.08 eV per atom and volumes by 2% on average. Its competing phases and elements may have used any of our builds. Put on one zero, their energies agreed within 0.13 meV per atom in nine of ten, but about one magnetic run in fifty ended in another state."}, "notes": ["A learned potential took the relaxation's first steps, and DFT finished it. No distortion of lower symmetry was looked for, except any that an order of spins or orbitals brings, so the crystal may be unstable against one.", "The hull is built from a list of measured and predicted phases of these elements, in the same method. Most of those were relaxed by a learned potential and then loosely by DFT, which in a few left the potential's cell as it was.", "In our tests the cohesive energies of 22 transition metals missed by 0.4 eV per atom on average, and a compound carries its elements' errors in proportion.", "The states at the Fermi level are averaged over about 0.1 eV.", "A label such as V1 counts that element's sites, in the structure's order.", "The formation energy is relative to ω-Zr (lower in r²SCAN than its usual form), bcc V and diamond Ge."], "caution": "Some of these results are doubtful; see the notes after them.", "values": {"formation_energy_eV_per_atom": -0.672, "energy_above_hull_meV_per_atom": 0, "cohesive_energy_eV_per_atom": 5.22, "band_gap_eV": 0.0, "states_at_fermi_level_per_eV_per_atom": 0.49, "unenhanced_sommerfeld_coefficient_mJ_per_K2_per_mol_of_atoms": 1.15, "density_g_per_cm3": 7.27, "volume_Å3_per_atom": 15.87, "magnetic_order": "ferrimagnetic", "kind_of_order_is_decided_in_this_method": false, "net_moment_μB_per_formula_unit": 0.51, "dimensions_of_bonding": 3, "is_polar": false, "nearest_neighbours_Å": {"V–Ge": 2.46, "Zr–Ge": 2.73}, "neighbours": {"Zr": "7 Ge at 2.73 to 2.87 Å, 4 V (2 at 3.16, 1 at 3.19 and 1 at 3.22 Å) and 3 Zr (1 at 3.34 and 2 at 3.49 Å)", "V1": "6 Ge (2 at 2.59, 2 at 2.63 and 2 at 2.66 Å), 4 V (2 at 2.93 and 2 at 2.98 Å) and 4 Zr (2 at 3.16 and 2 at 3.22 Å)", "V2": "6 Ge at 2.46 to 2.61 Å, 2 V at 2.93 and 2.98 Å and 2 Zr at 3.16 and 3.19 Å", "Ge1": "5 V at 2.46 to 2.63 Å, 1 Ge at 2.55 Å and 3 Zr (1 at 2.73, 1 at 2.81 and 1 at 2.86 Å)", "Ge2": "4 V at 2.48 to 2.66 Å, 1 Ge at 2.66 Å and 4 Zr at 2.74 to 2.87 Å"}, "lowest_mixture_of_other_formulas": [{"formula": "ZrV6Ge6", "space_group": "P6/mmm", "share_of_atoms": 0.578, "formation_energy_eV_per_atom": -0.482, "structure_is_by_analogy": true}, {"formula": "ZrGe", "space_group": "Pnma", "share_of_atoms": 0.222, "formation_energy_eV_per_atom": -0.875, "structure_is_from": "the Materials Project"}, {"formula": "ZrVGe", "space_group": "I4/mmm", "share_of_atoms": 0.2, "formation_energy_eV_per_atom": -0.755, "structure_is_from": "the Materials Project"}], "energy_above_that_mixture_meV_per_atom": -48}, "structure": {"cell": {"a": 6.753, "b": 6.754, "c": 6.658, "beta": 109.81}, "sites": [["Zr", "4e", 0.3116, 0.1721, 0.4457], ["V", "2a", 0, 0, 0], ["V", "4e", 0.2486, 0.6651, 0.2542], ["Ge", "4e", 0.0005, 0.6335, 0.8645], ["Ge", "4e", 0.4157, 0.5443, 0.6486]], "relaxed_in": "r²SCAN", "before_relaxation": {"source": "a calculated one from the Alexandria database", "space_group": "P2_1/c", "cell": {"a": 6.777, "b": 6.776, "c": 6.684, "beta": 109.81}, "sites": [["Zr", "4e", 0.312, 0.1712, 0.4465], ["V", "2a", 0, 0, 0], ["V", "4e", 0.249, 0.6647, 0.2537], ["Ge", "4e", 0.0001, 0.6346, 0.8641], ["Ge", "4e", 0.4145, 0.5441, 0.6475]]}}, "notes_on_the_results": {"notes": ["Another structure of this formula, one from the Materials Project in space group Pnma, lies 1 meV per atom above the crystal, which counts as a tie, and has nearly the same volume.", "The magnetic order is undecided, since the lowest states are too close to rank with confidence. DFT often gives a metal weak moments that the real one lacks, so this one's may not be real."]}, "run_times": {"relaxation_and_ground_state": ["The learned potential PET-OMat, first guess at the structure, which DFT may not use (18 atoms): 6 s on 4 vCPUs (AMD EPYC).", "r²SCAN single point, 2 runs (18 atoms, 36 k-points, spin-polarised): 69 s to 2.6 min each on 4 vCPUs (Intel Xeon).", "r²SCAN single point (18 atoms, 126 k-points, spin-polarised, light settings): 47 s on 16 vCPUs (AMD EPYC).", "r²SCAN relaxation, 3 runs (18 atoms, 150 k-points, 5 steps): from 21 s to 32 s (spin-polarised) on 16 vCPUs, summing to 77 s.", "r²SCAN single point, 3 runs (18 atoms): from 4 s (126 k-points, light settings) to 91 s (336 k-points, spin-polarised) on 16 vCPUs, summing to 1.8 min.", "r²SCAN single point with band energies (18 atoms, 336 k-points, bands at 246 k-points, spin-polarised): 2.2 min on 16 vCPUs (Intel Xeon).", "Together these used 1.9 vCPU-hours."]}}